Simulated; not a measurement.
{"formula": "Cs4Ca3F10", "space_group": "I4/mmm", "property": "band gap", "method": {"name": "HSE06, without phonons or spin–orbit coupling, but for the values that name the coupling", "program": "dft"}, "notes": ["Coordinates of k are in the reciprocal axes of the conventional cell."], "values": {"band_gap_eV": 8.41, "gap_type": "indirect", "valence_top_at": "zone-boundary point k = (0.5, 0.5, 0)", "conduction_bottom_at": "Γ", "least_direct_gap_eV": 8.51, "least_direct_gap_at": "Γ", "band_gap_with_spin_orbit_eV": 8.41}, "structure": {"cell": {"a": 4.508, "c": 32.918}, "sites": [["Cs", "4e", 0, 0, 0.2957], ["Cs", "4e", 0, 0, 0.4315], ["Ca", "2a", 0, 0, 0], ["Ca", "4e", 0, 0, 0.1377], ["F", "4c", 0, 0.5, 0], ["F", "4e", 0, 0, 0.0687], ["F", "4e", 0, 0, 0.2056], ["F", "8g", 0, 0.5, 0.1374]], "relaxed_in": "r²SCAN", "starting_structure": "a calculated one from the Alexandria database"}, "ground_state": {"method": "r²SCAN", "program": "dft", "energy_above_hull_meV_per_atom": 0, "band_gap_eV": 7.24, "magnetic_order": "none"}, "notes_on_the_results": {"notes": ["Spin–orbit coupling doesn't change the gap in r²SCAN on this structure, and so is taken not to change HSE06's."], "on_the_method": {"known_error": "In our tests on 19 halides to which it gave over 6 eV, HSE06 was 2 eV narrower than the measured gap on average."}}, "run_times": {"this_property": ["HSE06 single point with band energies (17 atoms, 25 k-points, bands at 4 k-points): 10 s on 16 vCPUs (AMD EPYC).", "r²SCAN+SOC single point with band energies (17 atoms, 25 k-points, with a search for the band edges over many further k-points): 16 s on 16 vCPUs (Intel Xeon).", "Together these used 6.9 vCPU-minutes.", "Of these, the runs added for a study of the band edges with spin–orbit coupling (methods run: r²SCAN+SOC) used 4.3 vCPU-minutes.", "A calculation may also rest on runs that weren't added for it."]}}